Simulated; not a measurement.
{"formula": "CdSO3", "space_group": "R-3", "property": "orbital make-up of the electronic states", "method": {"name": "r²SCAN, with Löwdin's projections of the states", "program": "our DFT code", "known_error": "In our tests on 61 crystals, our DFT code and VASP agreed within 0.05 eV on a centre and 1 point on a share nine times in ten, but another choice of orbitals often changes a share by 10 to 60% of itself, and typically moves a centre by 0.1 eV, or by 0.3 for an early metal's d and 0.7 for a metal's p."}, "notes": ["Our DFT code projects the states on free atoms' orbitals, made orthogonal by Löwdin's method, and our own script averages over energy, so counts and shares are approximate.", "A shell's centre is the mean energy of the middle 80% of its filled states, over all its element's atoms, and its marks are the means around their 10% and 90% points. Its count includes its share of the bonds, so a formally empty shell has one too.", "What a shell has below the lowest energy that is counted, as in the 2s bands of N, O and F, is left out, so its count can be short.", "In our tests against measurement (in arXiv:1505.05245 and arXiv:2007.11150), r²SCAN put the d states of Zn and Cd 1.6 to 3.2 eV too high.", "Energies are from the valence-band top, and states are counted down to −12 eV, or −17 for Cd 4d. A shell may have gaps between its marks, so its centre is a mean and needn't be a level. Weight in a distant band can pull a mark far out, and the centre too.", "The shares of the highest filled and the lowest empty state are means over any states that are degenerate with them. Those within 0.3 eV can differ, since a flatter band nearby can outweigh that state.", "The remaining notes are on the crystal's structure and ground state.", "The gap in r²SCAN is typically 20 to 30% too narrow, by our tests."], "caution": "Some of these results are doubtful; see the notes after them.", "structure": {"cell": {"a": 13.352, "c": 8.318}, "sites": [["Cd", "18f", 0.046, 0.2672, 0.0945], ["S", "18f", 0.0158, 0.1735, 0.6947], ["O", "18f", 0.0126, 0.7331, 0.3588], ["O", "18f", 0.0283, 0.8542, 0.1298], ["O", "18f", 0.0927, 0.5743, 0.3824]], "relaxed_in": "r²SCAN", "starting_structure": "a calculated one from the Materials Project"}, "values": {"filled_shells": {"Cd 4d": {"electrons_per_atom": 10.0, "centre_eV": -6.93, "lower_mark_eV": -7.9, "upper_mark_eV": -5.2}, "S 3p": {"electrons_per_atom": 2.1, "centre_eV": -5.26, "lower_mark_eV": -7.9, "upper_mark_eV": -0.5}, "O 2p": {"electrons_per_atom": 5.0, "centre_eV": -3.73, "lower_mark_eV": -8.2, "upper_mark_eV": -1.1}}, "shares_within_0.3_eV_of_the_valence_band_top_percent": {"O 2p": 59, "S 3p": 21, "Cd 4d": 2, "the rest": 19}, "shares_within_0.3_eV_of_the_conduction_band_bottom_percent": {"S 3p": 13, "O 2p": 13, "the rest": 74}, "shares_of_the_highest_filled_state_percent": {"O 2p": 59, "S 3p": 21, "Cd 4d": 2, "the rest": 18}, "shares_of_the_lowest_empty_state_percent": {"S 3p": 14, "O 2p": 11, "the rest": 75}}, "ground_state": {"method": "r²SCAN", "program": "our DFT code", "energy_above_hull_meV_per_atom": 110, "magnetic_order": "none"}, "notes_on_the_results": {"notes": ["The rest of the states lies in shells that aren't named, such as most elements' outer s, or in no orbital, as between the atoms. At the conduction-band bottom it is so large that the named shells are a poor description. Most metals' empty p shells aren't projected on, so their neighbours' counts and shares take in part of that weight."]}, "run_times": {"this_property": ["Our DFT code, r²SCAN single point with density of states (30 atoms, 4×4×4 k-mesh, 8×8×8 k-mesh for the density of states): 40 s on 16 vCPUs (AMD EPYC)."]}}